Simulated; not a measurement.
{"formula": "BaIrAl6", "space_group": "P4/mmm", "property": "Mössbauer parameters", "of": {"nucleus": "193Ir"}, "method": {"name": "r²SCAN", "program": "dft", "known_error": "These runs use's own PAW data, which differ from the ground state's."}, "notes": ["Spin–orbit coupling is left out, which can move the gradients at and beside Ir. In our tests it moved some heavy elements' by next to nothing, and Bi's in Bi₂Se₃ by over half."], "structure": {"cell": {"a": 4.366, "c": 8.619}, "sites": [["Ba", "1a", 0, 0, 0], ["Ir", "1b", 0, 0, 0.5], ["Al", "2h", 0.5, 0.5, 0.1545], ["Al", "4i", 0, 0.5, 0.3438]], "relaxed_in": "r²SCAN", "starting_structure": "a calculated one from the Alexandria database"}, "values": {"sites": {"Ir": {"isomer_shift_mm_per_s": 0.88, "quadrupole_splitting_mm_per_s": 1.19, "Vzz_1e21_V_per_m2": 7.72, "asymmetry": 0, "Vzz_axis": "along c"}}}, "ground_state": {"method": "r²SCAN", "program": "dft", "energy_above_hull_meV_per_atom": 78, "magnetic_order": "none"}, "notes_on_the_results": {"notes": ["The parameters are for atoms at rest. Velocities are for the γ ray of 73 keV. The splitting has the sign of eQVzz, for the ground level's tabulated quadrupole moment Q of +751 mb (Stone, IAEA, INDC(NDS)-0833, 2021).", "By Löwdin's projections in the DFT code, Ir's d orbitals hold 8.30 electrons, and dxy + dx²−y² − (dxz + dyz)/2 − dz² is −0.05, with z along the axis of Vzz. These counts move charge from anions to cations, so they compare only between sites with like neighbours, and to about 0.03 electron. A positive imbalance makes Vzz more positive, but uneven p orbitals, which aren't counted, often outweigh it.", "The isomer shift is against Ir metal, from the density at the nucleus by a straight line that is fitted to the measured shifts of 7 sites. So few sites make the known error itself unsure, and five of them are complex ions, which we calculated in salts of our own choice."]}, "run_times": {"this_property": ["r²SCAN single point with electric field gradients (8 atoms, 2,366 k-points): 20 s on 4 vCPUs (Intel Xeon).", "r²SCAN single point with electric field gradients on a coarser k-mesh as a check (8 atoms, 1,152 k-points): 16 s on 4 vCPUs (Intel Xeon).", "r²SCAN single point (8 atoms, 512 k-points): 11 s on 4 vCPUs (AMD EPYC).", "Together these used 3.1 vCPU-minutes."]}}